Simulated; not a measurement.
{"formula": "ZrNi9Zn2", "space_group": "P4/mmm", "property": "magnetocrystalline anisotropy and orbital moments", "method": {"name": "r²SCAN with spin–orbit coupling, in the projected form, by second variation, summed by tetrahedra, without the spins' canting", "program": "dft", "known_error": "On 20 ferromagnetic metals in our tests, given their measured structures and orders, it had the measured easy direction for 16 and the anisotropy constant within a factor of two for 10, but another order can reverse its sign. r²SCAN has no unique form for spins that can tilt. On 60 random magnets with small cells, in the DFT code but with smearing, older PAW data and coarser k-meshes, the spin–orbit part in its multicollinear form, which we trust less, differed from the projected form's by a median of 21%, and had the other sign for 6."}, "notes": ["These values belong to the calculated collinear order, which may well not be the real one, and another order would have others.", "The anisotropy field is 2K/M, the magnetic hardness is √(K/μ₀M²), and the bound on the energy product is for a coercivity as large as that field.", "The anisotropy is for 0 K, and includes the dipolar energy. We haven't tested the orbital moments against measurements.", "An element's sites are numbered as they come in the structure.", "The remaining notes are on the crystal's structure and ground state.", "r²SCAN can give a metal moments that are too large, or that the real one lacks, and can choose the wrong order."], "caution": "The crystal's structure or ground state is in some doubt; see the notes after the results.", "values": {"anisotropy_constant_MJ_per_m3": 0.16, "anisotropy_energy_meV_per_magnetic_atom": 0.017, "easy_axis": "c", "direction_is_clear_of_the_k_point_error": true, "anisotropy_field_T": 1.7, "magnetic_hardness_parameter": 1.91, "bound_on_the_energy_product_kJ_per_m3": 11, "spin_magnetisation_T": 0.23, "orbital_moments_μB": {"spins along c": {"Ni1": 0.004, "Ni2": 0.033, "Ni3": 0.047, "Ni4": 0.019}, "spins along a": {"Ni1": 0.003, "Ni2": 0.032, "Ni3": 0.041, "Ni4": 0.017}}}, "structure": {"cell": {"a": 3.63, "c": 10.586}, "sites": [["Zr", "1a", 0, 0, 0], ["Ni", "1c", 0.5, 0.5, 0], ["Ni", "2e", 0, 0.5, 0.5], ["Ni", "2h", 0.5, 0.5, 0.3382], ["Ni", "4i", 0, 0.5, 0.1797], ["Zn", "2g", 0, 0, 0.3409]], "relaxed_in": "r²SCAN", "starting_structure": "a calculated one from the Alexandria database"}, "ground_state": {"method": "r²SCAN", "program": "dft", "energy_above_hull_meV_per_atom": 35, "magnetic_order": "ferromagnetic", "kind_of_order_is_decided_in_this_method": false}, "notes_on_the_results": {"notes": ["Spin–orbit coupling is added to the collinear state by second variation. In r²SCAN the spin moments within atomic spheres are Zr −0.07, Ni1 0.05, Ni2 0.52, Ni3 0.56, Ni4 0.28 μB.", "The easy axis is c. Spins at right angles to it, along a, cost 0.0171 meV per magnetic atom more, so K = 0.157 MJ/m³, to within about 0.038 from the k-points and how they are summed.", "In meV per magnetic atom, the energy along a less that along c is made of +0.0185 from spin–orbit coupling in second variation with smearing, −0.0009 from removing the smearing and −0.0005 from the dipolar fields between the atoms (without a sample's shape). Half the change in each element's spin–orbit energy is Zr +0.0013, Ni +0.0156, Zn +0.0001. That splits what two elements cause together equally between them, and would add up to the first part if second order were exact.", "Orbital moments are means over a site's atoms, projected on orthogonalised (Löwdin) atomic orbitals, in second variation, and positive where parallel to the atom's spin.", "The dipolar part is summed over the spin density of the run without spin–orbit coupling. It leaves out each atom's field on itself, taking an atom to be all the points that lie nearest to it.", "In its projected form, r²SCAN sees the spin density only along the direction that is being tested, so a tilt of the spins away from that direction has no exchange field. Symmetry lets the spins cant when they lie along some of these directions. The projected form leaves out the energy of that canting, which can exceed the whole anisotropy, and reverse its sign.", "The finest k-mesh has 2,304 points. The directions' energies are summed on it by tetrahedra, which have no smearing but converge more slowly with the k-mesh. The density, the spin and orbital moments and the elements' shares have a Gaussian smearing of 0.1 eV. The PAW data and the cutoff, of 528 eV, are the defaults of the DFT code.", "The remaining notes are on the crystal's structure and ground state.", "The magnetic order is undecided, since the lowest states are too close to rank with confidence."]}, "run_times": {"this_property": ["r²SCAN single point (12 atoms, 288 k-points, spin-polarised): 24 s on 4 vCPUs (Intel Xeon).", "NumPy and SciPy, dipolar sum over the spin density: 5 s on 4 vCPUs (Intel Xeon).", "r²SCAN single point with force-theorem magnetic anisotropy, continued from the converged state (12 atoms, 288 k-points, 2,304-point k-mesh for the non-self-consistent bands, spin-polarised): 3.8 min on 4 vCPUs (Intel Xeon).", "Together these used 17 vCPU-minutes."]}}